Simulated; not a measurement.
{"formula": "ScMnGa5", "space_group": "P4/mmm", "property": "electric field gradients and quadrupole couplings", "method": {"name": "r²SCAN", "program": "dft", "known_error": "In our tests on 74 crystals, none a known magnet or with a U, 83 quadrupole couplings lay typically 10% from the measured ones, but small ones can be far off, and in four salts with nearly degenerate d orbitals Fe's Mössbauer splittings were mostly 1.6 to 3 times too large."}, "notes": ["The gradients are for atoms at rest. Vzz is the tensor's principal value of largest size. A coupling is the size of eQVzz/h, for the isotope's tabulated quadrupole moment Q (Stone, IAEA, INDC(NDS)-0833, 2021). A site's number counts its element's sites in the structure's order.", "The gradients are those of the magnetic state, whose order, uneven filling of the orbitals or slight distortion can give a site a gradient or an asymmetry that the structure's symmetry forbids. Where it makes a site's atoms differ, the largest is given. An NQR line leaves out the hyperfine field of that order, which would split it.", "The remaining notes are on the crystal's structure and ground state.", "r²SCAN can give a metal moments that are too large, or that the real one lacks, and can choose the wrong order."], "caution": "Some of these results are doubtful; see the notes after them.", "values": {"sites": {"Sc": {"Vzz_1e21_V_per_m2": -1.55, "asymmetry": 0.0, "isotope": "45Sc", "quadrupole_coupling_size_MHz": 8.22, "highest_NQR_line_MHz": 1.76}, "Mn": {"Vzz_1e21_V_per_m2": 0.58, "asymmetry": 0.0, "isotope": "55Mn", "quadrupole_coupling_size_MHz": 4.59, "highest_NQR_line_MHz": 1.38}, "Ga1": {"Vzz_1e21_V_per_m2": 4.86, "asymmetry": 0.0, "Vzz_axis": "along c", "isotope": "69Ga", "quadrupole_coupling_size_MHz": 20.1, "highest_NQR_line_MHz": 10.1}, "Ga2": {"Vzz_1e21_V_per_m2": 10.5, "asymmetry": 0.58, "Vzz_axis": "at right angles to c", "isotope": "69Ga", "quadrupole_coupling_size_MHz": 43.3, "highest_NQR_line_MHz": 22.9}}}, "structure": {"cell": {"a": 4.192, "c": 6.685}, "sites": [["Sc", "1a", 0, 0, 0], ["Mn", "1b", 0, 0, 0.5], ["Ga", "1c", 0.5, 0.5, 0], ["Ga", "4i", 0, 0.5, 0.2966]], "relaxed_in": "r²SCAN", "starting_structure": "a calculated one from the Alexandria database"}, "ground_state": {"method": "r²SCAN", "program": "dft", "energy_above_hull_meV_per_atom": 14, "magnetic_order": "antiferromagnetic"}, "notes_on_the_results": {"notes": ["By Löwdin's projections, Ga1's p orbital along the axis of Vzz holds 0.63 electrons, and the two across it 0.75 each on average; Ga2's p orbital along the axis of Vzz holds 0.57 electrons, and the two across it 0.80 each on average. These counts move charge from anions to cations, so they compare only between sites with like neighbours, and to about 0.03 electron. In our tests such counts followed large changes of a gradient, but not always those of about 10%.", "At Sc and Mn, a coarser mesh of k-points may change the gradient by up to a quarter, or by 0.04 × 10²¹ V/m² where it is small.", "The remaining notes are on the crystal's structure and ground state.", "Against the structure on which the magnetic orders were first compared, the lowest one's relaxation strains the crystal by up to 1.3%."]}, "run_times": {"this_property": ["r²SCAN single point with electric field gradients, 2 runs (14 atoms, spin-polarised): 40 s (360 k-points) and 44 s (768 k-points) on 16 vCPUs (AMD EPYC).", "r²SCAN single point (14 atoms, 360 k-points, spin-polarised): 31 s on 16 vCPUs (AMD EPYC).", "Together these used 31 vCPU-minutes."]}}